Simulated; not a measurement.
{"formula": "Li2O", "space_group": "Fm-3m", "property": "an insulator's gap by self-consistent GW, the same whatever the starting functional", "method": {"name": "QSGW, starting from the crystal as relaxed in r²SCAN", "program": "VASP 6.6.1; our DFT code", "as_run": ["QSGW, by VASP on top of our DFT code's G₀W₀, on the structure that r²SCAN relaxed in our DFT code, without spin–orbit coupling or phonons. Starting from HSE06, the levels and orbitals are iterated in both G and the screening."], "by_quantity": ["band gap, least direct gap: QSGW"], "in_general": "Quasiparticle self-consistent GW iterates the levels and orbitals until they reproduce themselves, so it doesn't depend on the starting functional. Its screening lacks the attraction between electrons and holes and is too weak, so its gaps were 0.55 eV wider than measured ones on average over 154 crystals (Großmann and colleagues, 2025). Spin–orbit coupling and phonons, which both narrow gaps, are left out. Our DFT code calculates the first step and VASP the further cycles. Our own scripts extrapolate the first step in plane waves and k-points, add the cycles' change, corrected for their coarse mesh, and interpolate onto denser bands."}, "notes": ["QSGW, by VASP on top of our DFT code's G₀W₀, on the structure that r²SCAN relaxed in our DFT code, without spin–orbit coupling or phonons. Starting from HSE06, the levels and orbitals are iterated in both G and the screening."], "structure": {"cell": {"a": 4.573}, "sites": [["Li", "8c", 0.25, 0.25, 0.25], ["O", "4a", 0, 0, 0]], "relaxed_in": "r²SCAN", "starting_structure": "a measured one from the Crystallography Open Database"}, "values": {"band_gap_by_QSGW_in_eV": 10.14, "least_direct_gap_by_QSGW_in_eV": 10.6}, "notes_on_the_results": {"notes": ["Band gap by QSGW: 10.14 eV, indirect, from Γ to X. The least direct gap is 10.60 eV, at Γ.", "Between the two edge states HSE06 gives a gap of 6.65 eV, one step of GW from it gives 8.64 and QSGW gives 10.14."], "on_the_method": {"caveats": ["The numerical error is about ±0.15 eV, its largest part from the last cycles' scatter."], "uncertainty_of_the_calculation": {"band gap": "0.15 eV"}}}, "run_times": {"this_calculation": ["Our DFT code, G₀W₀@HSE06 quasiparticle energies with their ground state, 2 runs (3 atoms, 60 bands, 100 eV screening cutoff): 28 s (128 k-points) and 2.2 min (8×8×8 k-mesh) on 4 vCPUs (Intel Xeon).", "Our DFT code, G₀W₀@r²SCAN quasiparticle energies with their ground state, 4 runs (3 atoms, 16 k-points): from 3 s (60 bands, 100 eV screening cutoff) to 60 s (804 bands, 600 eV screening cutoff) on 4 vCPUs (Intel Xeon), summing to 88 s.", "Our DFT code, r²SCAN single point with band energies (3 atoms, 7×7×7 k-mesh, bands at 25 k-points): 2 s on 4 vCPUs (Intel Xeon)."]}}